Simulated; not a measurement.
{"formula": "GdCo3", "space_group": "R-3m", "property": "electric field gradients and quadrupole couplings", "method": {"name": "r²SCAN", "program": "dft", "known_error": "In our tests on 74 crystals, none a known magnet or with a U, 83 quadrupole couplings lay typically 10% from the measured ones, but small ones can be far off, and in four salts with nearly degenerate d orbitals Fe's Mössbauer splittings were mostly 1.6 to 3 times too large."}, "notes": ["The gradients are for atoms at rest. Vzz is the tensor's principal value of largest size. A coupling is the size of eQVzz/h, for the isotope's tabulated quadrupole moment Q (Stone, IAEA, INDC(NDS)-0833, 2021). A site's number counts its element's sites in the structure's order.", "Spin–orbit coupling is left out, which can move the gradients at and beside Gd. In our tests it moved some heavy elements' by next to nothing, and Bi's in Bi₂Se₃ by over half.", "The gradient at Gd1 and Gd2 is less sure than the known error says: in our tests on three metals, Gd's was 0.4 to 1.6 times the measured one.", "The gradients are those of the magnetic state, whose order, uneven filling of the orbitals or slight distortion can give a site a gradient or an asymmetry that the structure's symmetry forbids. Where it makes a site's atoms differ, the largest is given. An NQR line leaves out the hyperfine field of that order, which would split it.", "The remaining notes are on the crystal's structure and ground state.", "r²SCAN can give a metal moments that are too large, or that the real one lacks, and can choose the wrong order."], "caution": "Some of these results are doubtful; see the notes after them.", "values": {"sites": {"Gd1": {"Vzz_1e21_V_per_m2": 15.5, "asymmetry": 0.0, "isotope": "155Gd", "quadrupole_coupling_size_MHz": 475, "highest_NQR_line_MHz": 237}, "Gd2": {"Vzz_1e21_V_per_m2": -1.63, "asymmetry": 0.0, "isotope": "155Gd", "quadrupole_coupling_size_MHz": 50.0, "highest_NQR_line_MHz": 25.0}, "Co1": {"Vzz_1e21_V_per_m2": -6.02, "asymmetry": 0.0, "Vzz_axis": "along c", "isotope": "59Co", "quadrupole_coupling_size_MHz": 61.1, "highest_NQR_line_MHz": 13.1}, "Co2": {"Vzz_1e21_V_per_m2": -2.44, "asymmetry": 0.0, "Vzz_axis": "along c", "isotope": "59Co", "quadrupole_coupling_size_MHz": 24.8, "highest_NQR_line_MHz": 5.32}, "Co3": {"Vzz_1e21_V_per_m2": 4.44, "asymmetry": 0.85, "Vzz_axis": "at right angles to c", "isotope": "59Co", "quadrupole_coupling_size_MHz": 45.1, "highest_NQR_line_MHz": 8.92}}}, "structure": {"cell": {"a": 5.06, "c": 24.136}, "sites": [["Gd", "3a", 0, 0, 0], ["Gd", "6c", 0, 0, 0.1419], ["Co", "3b", 0, 0, 0.5], ["Co", "6c", 0, 0, 0.3271], ["Co", "18h", 0.1745, 0.8255, 0.2534]], "relaxed_in": "r²SCAN", "starting_structure": "a calculated one from the Open Quantum Materials Database"}, "ground_state": {"method": "r²SCAN", "program": "dft", "energy_above_hull_meV_per_atom": 0, "magnetic_order": "ferrimagnetic"}, "notes_on_the_results": {"notes": ["By Löwdin's projections, Co1's d orbitals hold 7.79 electrons, and dxy + dx²−y² − (dxz + dyz)/2 − dz² is +0.04, with z along the axis of Vzz; Co2's d orbitals hold 7.74 electrons, and dxy + dx²−y² − (dxz + dyz)/2 − dz² is +0.12, with z along the axis of Vzz; Co3's d orbitals hold 7.78 electrons, and dxy + dx²−y² − (dxz + dyz)/2 − dz² is −0.01, with z along the axis of Vzz. These counts move charge from anions to cations, so they compare only between sites with like neighbours, and to about 0.03 electron. A positive imbalance makes Vzz more positive, but uneven p orbitals, which aren't counted, often outweigh it.", "At Gd1 and Gd2, a coarser mesh of k-points may change the gradient by up to a quarter, or by 0.04 × 10²¹ V/m² where it is small.", "Where the asymmetry is near 1, Vzz's sign and axis say little.", "The remaining notes are on the crystal's structure and ground state.", "Learned potentials relaxed some other structures of this formula and put them higher, and DFT didn't calculate them, so one may still be lower."]}, "run_times": {"this_property": ["r²SCAN single point with electric field gradients, 2 runs (12 atoms, spin-polarised): 40 s (500 k-points) and 78 s (1,323 k-points) on 16 vCPUs (AMD EPYC).", "r²SCAN single point (12 atoms, 500 k-points, spin-polarised): 84 s on 16 vCPUs (AMD EPYC).", "Together these used 54 vCPU-minutes."]}}